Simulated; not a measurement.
{"formula": "Ti6Ir7Al16", "space_group": "Fm-3m", "property": "Bader charges", "method": {"name": "r²SCAN, with Bader's analysis of the density", "program": "our DFT code", "known_error": "In our tests on over 100 crystals, our DFT code's and VASP's mean charges of an element differed by 0.01 e in the median, and by about 0.3 e at most, in perchlorates, where our DFT code's match a calculation with all the electrons."}, "notes": ["Sites are numbered by element in the order of the structure's list, and are given only where an element's atoms differ by 0.05 e or more.", "A Bader charge is not an oxidation state: in a salt it's usually smaller, and in an alloy it also counts how the atoms share the space.", "Our own script averages the atoms' charges, and gives any maximum of the density on a bond between two like atoms of a non-metal or metalloid to those atoms.", "Electrons between the atoms, as in an electride, count as an atom's unless the density has a maximum there.", "The values leave out spin–orbit coupling."], "structure": {"cell": {"a": 12.08}, "sites": [["Ti", "24e", 0.3226, 0, 0], ["Ir", "4a", 0, 0, 0], ["Ir", "24d", 0, 0.25, 0.25], ["Al", "32f", 0.1203, 0.1203, 0.1203], ["Al", "32f", 0.3417, 0.3417, 0.3417]], "relaxed_in": "r²SCAN", "starting_structure": "a calculated one from the Materials Project"}, "values": {"mean_charges_e": {"Ti": 1.12, "Ir": -4.89, "Al": 1.72}, "charges_of_unlike_sites_e": {"Ir1": -4.68, "Ir2": -4.92, "Al1": 1.97, "Al2": 1.46}, "mean_basin_volumes_Å3": {"Ti": 12.3, "Ir": 36.3, "Al": 7.1}}, "ground_state": {"method": "r²SCAN", "program": "our DFT code", "energy_above_hull_meV_per_atom": 33, "magnetic_order": "none"}, "run_times": {"this_property": ["Our DFT code, r²SCAN single point with Bader charges (29 atoms, 6×6×6 k-mesh): 21 s on 16 vCPUs (AMD EPYC)."]}}